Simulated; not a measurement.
{"formula": "BaTiOF4", "space_group": "Pbcm", "property": "band gap under pressure", "method": {"name": "r²SCAN, from cells of slightly less and more volume with the shape and atoms relaxed, at 0 K", "program": "dft", "known_error": "In our tests of r²SCAN on nine mostly stiff crystals without moments, the gap's dE/d ln V was on average 1.0 eV from the measured one and its dE/dP 7 meV per GPa, though a soft crystal's error per GPa can be many times that."}, "notes": ["The remaining notes are on the crystal's structure and ground state.", "In a wide-gap oxide of Ti, V, Nb, Ta, Mo or W, the gap in r²SCAN is typically 0 to 15% below the measured edge of absorption, by our tests."], "values": {"gap_slope_with_pressure_meV_per_GPa": 19.9, "gap_slope_with_log_volume_eV": -1.13, "least_direct_gap_slope_with_log_volume_eV": -1.13, "hydrostatic_bulk_modulus_GPa": 56.8}, "structure": {"cell": {"a": 5.152, "b": 13.741, "c": 5.532}, "sites": [["Ba", "4d", 0.2415, 0.0932, 0.25], ["Ti", "4d", 0.186, 0.8232, 0.25], ["O", "4c", 0.9533, 0.25, 0], ["F", "4d", 0.1023, 0.4134, 0.25], ["F", "4d", 0.4905, 0.2647, 0.25], ["F", "8e", 0.3188, 0.5816, 0.5126]], "relaxed_in": "r²SCAN", "starting_structure": "a measured one from the Crystallography Open Database"}, "ground_state": {"method": "r²SCAN", "program": "dft", "energy_above_hull_meV_per_atom": 0, "band_gap_eV": 3.93, "magnetic_order": "none"}, "notes_on_the_results": {"notes": ["With 2% less and more volume (steps of 0.02 in ln V), and the shape and atoms relaxed, the pressure changes by +1.21 and −1.06 GPa, which is a bulk modulus of 56.8 GPa. Each 1% of volume changes a by 0.71%, b by 0.13% and c by 0.16%.", "The r²SCAN gap changes by +23 meV when squeezed and by −22 meV when stretched, so dE/d ln V is −1.13 eV and dE/dP is 19.9 meV per GPa.", "The gap stays direct, so the least direct gap has nearly the same slope."]}, "run_times": {"this_property": ["r²SCAN relaxation in a fixed cell, 6 runs (28 atoms, 100 k-points): from 20 s (4 steps) to 33 s (5 steps) on 16 vCPUs (AMD EPYC), summing to 2.6 min.", "r²SCAN single point with band energies, 3 runs (28 atoms, 24 k-points, bands at 34 k-points): 8 to 13 s each on 16 vCPUs (AMD EPYC), summing to 33 s.", "Together these used 51 vCPU-minutes."]}}